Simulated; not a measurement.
{"formula": "Cd2Nb2O7", "space_group": "Fd-3m", "property": "refractive index and optical absorption", "method": {"name": "r²SCAN by independent particles, moved to HSE06's gap, without excitons, local fields, phonons or spin–orbit coupling", "program": "dft", "known_error": "In our tests on 54 crystals with direct gaps over 1.2 eV, it missed the refractive index measured below the gap by 3% on average, while Abbe numbers were about a quarter too high, and absorption near the edge was often only half the measured."}, "notes": ["The onsets share the error of HSE06's gap. In our tests on 25 oxides of early transition metals to which it gave 2 to 4 eV, HSE06 missed the measured gap, mostly an edge of absorption, by 0.4 eV on average, and was usually too wide.", "The remaining notes are on the crystal's structure and ground state.", "The gap in r²SCAN is typically 20 to 30% too narrow, by our tests."], "values": {"refractive_index_at_long_wavelengths": 2.28, "electronic_permittivity": 5.21, "refractive_index_at_589_nm": 2.37, "abbe_number": 19, "onset_of_direct_absorption_at_1_per_μm_eV": 4.08, "onset_above_band_gap_eV": 0.52, "onset_of_direct_absorption_at_10_per_μm_eV": 4.72, "direct_absorption_at_589_nm_per_μm": 0, "efficiency_of_an_ideal_solar_cell_0.5_μm_thick_by_direct_absorption_percent": 0.0}, "structure": {"origin_choice": 2, "cell": {"a": 10.389}, "sites": [["Cd", "16c", 0, 0, 0], ["Nb", "16d", 0.5, 0.5, 0.5], ["O", "8a", 0.125, 0.125, 0.125], ["O", "48f", 0.4317, 0.125, 0.125]], "relaxed_in": "r²SCAN", "starting_structure": "a measured one from the Crystallography Open Database"}, "ground_state": {"method": "r²SCAN", "program": "dft", "energy_above_hull_meV_per_atom": 13, "magnetic_order": "none"}, "notes_on_the_results": {"notes": ["Every transition is moved up by 1.00 eV, which makes the least direct gap 4.01 eV, as in HSE06. The band gap in HSE06 is 3.55 eV, and without phonons nothing is absorbed between the two.", "The transition across r²SCAN's least direct gap, at Γ, is forbidden or nearly so: its Kane energy 2|p|²/m is under 0.01 eV. The first transition at that point whose mean Kane energy is 1 eV or more lies 0.04 eV higher.", "Up to 11 eV, the mean ε₂, smoothed, has peaks of 13 at 5.3 eV and 4.3 at 10.1 eV."]}, "run_times": {"this_property": ["HSE06 single point with band energies (22 atoms, 3×3×3 k-mesh, bands at 3 k-points): 33 s on 16 vCPUs (AMD EPYC).", "r²SCAN single point with independent-particle optics, 2 runs (22 atoms, 4×4×4 k-mesh): 13 s (1 k-point for the optics, 54 empty bands) and 2.8 min (83 empty bands) on 4 vCPUs (AMD EPYC).", "Together these used 21 vCPU-minutes."]}}